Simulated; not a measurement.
{"formula": "BaLaCuTeS2", "space_group": "Cmcm", "property": "phonon spectrum", "method": {"name": "harmonic phonons by finite displacements in r²SCAN+rVV10", "program": "Our DFT code for the forces and phonopy 4.13 for the interpolation, with our own scripts for the force constants and sums", "known_error": "In our tests of r²SCAN, 11 of 136 crystals with a measured structure had an imaginary mode, and in 7 crystals whose lowest mode was at 20i to 73i cm⁻¹, VASP's lay within 9 cm⁻¹ of it."}, "notes": ["The force constants are from frozen waves at 6 distinct wavevectors, on a superlattice that is at least 8 Å across.", "The LO–TO splitting is from Born charges and ε∞ found by perturbation theory in our DFT code with r²SCAN.", "The optical frequencies at Γ are without the shift of the longitudinal modes.", "The zone's boundary is listed only where a wave doubles the cell.", "The dispersion's lines are in the reciprocal axes of the conventional cell, and run from Γ up to the wave that doubles the primitive cell. A point with * is interpolated, which is least sure for the lowest branches, and can make a real mode imaginary. At ζ = 0 the longitudinal modes have their shift for that direction. On a superlattice under 10 Å across, a low mode with * can be off by half or more, as one was in our test of HfVGe.", "A negative frequency is an imaginary one.", "Wavevectors q are in the reciprocal axes of the conventional cell. After ≡ comes the shortest equivalent one.", "The values leave out spin–orbit coupling.", "The remaining notes are on the crystal's structure and ground state.", "r²SCAN+rVV10 puts Cu's and Ag's filled d levels too high, so such a compound's gap is typically 0.6 to 1.1 eV too narrow, and can close."], "caution": "Some of these results are doubtful; see the notes after them.", "values": {"has_imaginary_modes": true, "most_imaginary_frequency_cm-1": -22, "most_imaginary_at": "q = (1, 0, 0) ≡ (0, 1, 0)", "highest_frequency_cm-1": 279, "optical_frequencies_at_gamma_cm-1": [29, 48, 56, 61, 61, 70, 86, 88, 88, 93, 94, 105, 111, 112, 126, 127, 130, 130, 141, 146, 152, 191, 193, 198, 208, 210, 228, 233, 233, 237, 239, 260, 266], "highest_longitudinal_frequency_at_gamma_cm-1": 279, "frequencies_at_zone_boundary_cm-1": {"q = (1, 0, 0) ≡ (0, 1, 0)": [-22, 23, 46, 59, 60, 61, 61, 63, 65, 74, 75, 83, 86, 90, 99, 105, 118, 125, 131, 132, 146, 146, 151, 153, 191, 194, 199, 208, 210, 225, 236, 237, 239, 248, 254, 272], "q = (0, 0, 1/2)": [-9, -9, 30, 30, 50, 50, 67, 67, 77, 77, 87, 87, 98, 98, 99, 99, 117, 117, 130, 130, 139, 139, 157, 157, 192, 192, 209, 209, 228, 228, 236, 236, 245, 245, 264, 264], "q = (1, 0, 1/2) ≡ (0, 1, 1/2)": [35, 35, 51, 51, 53, 53, 61, 61, 73, 73, 80, 80, 85, 85, 98, 98, 121, 121, 131, 131, 149, 149, 152, 152, 192, 192, 209, 209, 218, 218, 232, 232, 245, 245, 262, 262], "q = (1/2, 1/2, 0)": [44, 58, 59, 61, 61, 75, 82, 85, 86, 87, 87, 94, 96, 108, 116, 117, 121, 129, 134, 140, 144, 144, 145, 150, 204, 204, 206, 216, 217, 222, 228, 229, 239, 241, 247, 261], "q = (1/2, 1/2, 1/2)": [57, 57, 62, 62, 69, 69, 83, 83, 86, 86, 91, 91, 95, 95, 112, 112, 130, 130, 138, 138, 146, 146, 147, 147, 204, 204, 211, 211, 218, 218, 228, 228, 240, 240, 255, 255]}, "dispersion_cm-1": {"(ζ, 0, 0)": {"ζ = 0": [0, 0, 0, 29, 48, 56, 61, 61, 73, 86, 88, 90, 93, 94, 105, 111, 112, 126, 127, 130, 133, 141, 146, 152, 191, 198, 208, 210, 228, 233, 233, 237, 239, 260, 266, 266], "ζ = 1/2*": [44, 58, 60, 61, 63, 73, 82, 82, 85, 85, 87, 97, 100, 108, 110, 121, 123, 129, 132, 141, 144, 144, 145, 150, 204, 204, 206, 214, 219, 221, 228, 229, 239, 240, 247, 261], "ζ = 1": [-22, 23, 46, 59, 60, 61, 61, 63, 65, 74, 75, 83, 86, 90, 99, 105, 118, 125, 131, 132, 146, 146, 151, 153, 191, 194, 199, 208, 210, 225, 236, 237, 239, 248, 254, 272]}, "(0, ζ, 0)": {"ζ = 0": [0, 0, 0, 29, 48, 56, 61, 61, 70, 86, 88, 88, 94, 99, 105, 112, 118, 126, 130, 130, 131, 141, 146, 161, 191, 193, 198, 208, 210, 228, 233, 237, 239, 250, 260, 279], "ζ = 1/2*": [-16, 26, 28, 36, 53, 58, 61, 64, 68, 82, 86, 87, 88, 91, 104, 111, 115, 125, 130, 131, 137, 146, 146, 158, 191, 193, 199, 208, 210, 226, 235, 237, 239, 250, 256, 276], "ζ = 1": [-22, 23, 46, 59, 60, 61, 61, 63, 65, 74, 75, 83, 86, 90, 99, 105, 118, 125, 131, 132, 146, 146, 151, 153, 191, 194, 199, 208, 210, 225, 236, 237, 239, 248, 254, 272]}, "(0, 0, ζ)": {"ζ = 0": [0, 0, 0, 30, 48, 56, 61, 61, 70, 86, 88, 93, 94, 95, 105, 111, 112, 126, 127, 130, 130, 141, 152, 159, 191, 193, 208, 210, 225, 233, 233, 237, 239, 251, 260, 266], "ζ = 1/4*": [-10, 16, 18, 31, 42, 59, 64, 64, 69, 87, 88, 91, 94, 96, 103, 105, 114, 120, 130, 130, 135, 141, 154, 159, 191, 192, 208, 210, 226, 231, 234, 237, 241, 249, 262, 265], "ζ = 3/8*": [-12, 9, 23, 37, 42, 56, 66, 69, 70, 85, 87, 88, 96, 97, 100, 101, 115, 118, 130, 130, 137, 140, 155, 158, 191, 192, 209, 209, 227, 229, 235, 236, 243, 247, 263, 265], "ζ = 1/2": [-9, -9, 30, 30, 50, 50, 67, 67, 77, 77, 87, 87, 98, 98, 99, 99, 117, 117, 130, 130, 139, 139, 157, 157, 192, 192, 209, 209, 228, 228, 236, 236, 245, 245, 264, 264]}}, "density_of_states": {"bin_width_cm-1": 20, "percent_of_modes": [0, 3, 9, 8, 16, 10, 9, 11, 0, 1, 11, 12, 8, 1], "percent_imaginary": 0.1}, "mean_frequency_cm-1": null, "zero_point_energy_meV_per_atom": null, "vibrational_entropy_J_per_K_mol_atoms": null, "isochoric_heat_capacity_J_per_K_mol_atoms": null}, "structure": {"cell": {"a": 4.226, "b": 14.329, "c": 11.583}, "sites": [["Ba", "4c", 0, 0.2204, 0.25], ["La", "4a", 0, 0, 0], ["Cu", "4c", 0, 0.5228, 0.25], ["Te", "4c", 0, 0.9098, 0.25], ["S", "8f", 0, 0.3813, 0.587]], "relaxed_in": "r²SCAN+rVV10", "starting_structure": "a calculated one from the Open Quantum Materials Database"}, "ground_state": {"method": "r²SCAN+rVV10", "program": "our DFT code", "energy_above_hull_meV_per_atom": 66, "magnetic_order": "none"}, "notes_on_the_results": {"notes": ["There are imaginary modes at 2 of the 6 wavevectors that were calculated. The lowest calculated mode is 22i cm⁻¹ at the zone-boundary point q = (1, 0, 0) ≡ (0, 1, 0). It has 38% of its kinetic energy on Ba, 23% on La, 15% on S, 14% on Te and 10% on Cu, and moves the atoms mostly along c. So the crystal would probably distort at 0 K, unless zero-point motion prevents it. Heat can make such a structure stable, which harmonic phonons can't show.", "The sums over the modes don't count as values, since they need every mode to be real. With every imaginary mode, which is 0.1% of all, taken as a real one of the same size, the sums over the zone give a mean frequency of 140 cm⁻¹, a zero-point energy of 26.0 meV per atom, and at 298 K an entropy of 38.9 and a heat capacity of 23.8 J/(K·mol of atoms). The lowest gap in the spectrum runs from 161 to 191 cm⁻¹."]}, "run_times": {"this_property": ["Our DFT code, r²SCAN+rVV10 single point (12 atoms, 96 k-points): 22 s on 4 vCPUs (Intel Xeon).", "Our DFT code, r²SCAN+rVV10 single point, 55 runs: from 9 s (12 atoms, 96 k-points) to 43 s (24 atoms, 48 k-points) on 16 vCPUs (AMD EPYC), summing to 27 min.", "Our DFT code, r²SCAN DFPT permittivity and Born charges with their ground state (12 atoms, 80 k-points, 240-point k-mesh for the density and further k-points of its own for the field's response): 93 s on 16 vCPUs (AMD EPYC).", "phonopy, phonon spectrum and thermal properties from given force constants (12 atoms): 3 s on 4 vCPUs (AMD EPYC).", "phonopy, phonon density of states from given force constants (12 atoms): 2 s on 4 vCPUs (AMD EPYC).", "phonopy, phonon dispersion from given force constants (12 atoms): 2 s on 4 vCPUs (AMD EPYC).", "Together these used 7.6 vCPU-hours."]}}